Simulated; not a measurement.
{"material": "amorphous Hf₆₀Si₂₁Al₁₉ oxide", "nominal_atomic_percent": {"Al": 6.54, "Hf": 20.65, "O": 65.58, "Si": 7.23}, "how_its_cells_were_made": "The learned potential PET-MAD-S 1.6 cooled 6 melts of about 99 atoms (starting temperature 4000 to 4400 K) at 88 to 96 K/ps, with its pressure corrected to DFT's, to 45% of their starting temperature, and then to 300 K in a few ps. VASP, in r²SCAN+rVV10 without spin, then relaxed each glass's atoms and volume at 0 K. Springs kept the hot anions from pairing. So fast a quench leaves more disorder than a real glass has, and the composition may really crystallise or unmix.", "cell": "Number 3 of 6. One cell's values scatter about the glass's.", "atoms_in_the_cell": {"Al": 8, "Hf": 20, "O": 66, "Si": 7}, "structure": {"method": "A learned potential's quench, last relaxed in r²SCAN+rVV10 by our DFT code.", "cubic_cell_side_angstrom": 10.842, "positions_angstrom": {"Al": [[1.94, 9.11, 7.32], [6.06, 2.25, 0.71], [4.22, 7.33, 6.5], [0.87, 10.16, 1.93], [7.59, 4.57, 10.55], [6.58, 8.3, 2.83], [5.08, 1.67, 6.83], [9.99, 9.73, 7.33]], "Hf": [[9.23, 5.96, 8.52], [3.05, 3.85, 0.55], [6.05, 0.55, 3.38], [9.31, 0.79, 5.19], [2.47, 6.04, 8.98], [9.39, 7.24, 3.35], [0.52, 9.45, 4.66], [3.76, 9.73, 4.53], [2.12, 3.43, 6.0], [10.79, 4.78, 0.78], [0.73, 6.31, 6.36], [9.16, 4.19, 5.78], [9.66, 8.36, 0.49], [6.39, 7.49, 9.1], [7.8, 2.25, 8.22], [3.38, 0.63, 1.0], [6.57, 9.9, 6.26], [4.84, 4.59, 7.47], [0.45, 2.25, 2.94], [8.2, 3.76, 2.84]], "O": [[6.12, 3.13, 7.5], [2.28, 9.92, 5.83], [7.12, 6.92, 4.0], [2.5, 7.44, 7.18], [2.81, 6.47, 2.48], [8.08, 10.25, 10.71], [9.95, 9.88, 9.03], [8.15, 8.01, 1.95], [1.62, 1.01, 1.85], [3.06, 7.59, 10.05], [8.51, 10.2, 6.64], [0.24, 4.29, 6.17], [6.52, 0.71, 7.47], [9.5, 2.64, 4.18], [7.42, 4.8, 1.41], [6.95, 8.24, 7.46], [10.84, 0.01, 6.21], [0.46, 6.11, 8.39], [6.61, 9.99, 1.96], [4.67, 6.57, 8.21], [0.57, 8.04, 10.47], [4.4, 2.52, 1.28], [10.15, 6.45, 1.46], [4.15, 0.14, 2.78], [4.67, 9.02, 6.47], [6.9, 2.11, 2.3], [9.18, 1.54, 9.54], [9.83, 3.25, 1.71], [4.34, 5.33, 0.77], [10.42, 10.55, 0.58], [2.04, 9.61, 3.34], [3.73, 3.87, 9.23], [9.5, 6.22, 6.47], [0.29, 8.46, 6.82], [2.32, 9.75, 0.66], [1.61, 2.35, 4.46], [5.88, 8.89, 10.4], [1.51, 3.75, 1.85], [2.78, 5.06, 7.21], [9.39, 5.23, 3.84], [4.95, 0.6, 5.3], [6.92, 5.56, 9.26], [7.14, 4.33, 4.67], [10.63, 0.31, 3.54], [1.58, 4.96, 10.44], [7.46, 0.43, 4.68], [9.37, 4.73, 10.18], [4.05, 1.33, 8.23], [4.13, 3.14, 6.15], [5.38, 5.94, 5.89], [2.56, 1.96, 10.37], [8.56, 7.47, 9.74], [5.06, 5.35, 3.33], [6.94, 2.96, 10.23], [5.89, 9.33, 4.19], [9.46, 8.74, 4.62], [2.03, 9.73, 8.91], [8.89, 2.21, 6.54], [10.69, 8.73, 2.3], [2.16, 5.29, 4.84], [5.58, 0.59, 0.17], [8.51, 4.22, 7.75], [3.54, 7.58, 4.72], [5.19, 7.62, 2.01], [1.77, 2.57, 7.79], [0.89, 7.31, 4.4]], "Si": [[6.19, 5.67, 4.47], [6.53, 10.11, 0.33], [2.38, 6.65, 4.01], [2.97, 2.33, 8.82], [1.98, 8.78, 10.22], [9.5, 0.1, 10.13], [4.42, 6.25, 2.1]]}}, "density": {"method": "The volume that VASP's r²SCAN+rVV10 gave after the learned potential's quench.", "known_error": "It was 4% from the measured density (root mean square) in 45 oxide glasses and dense films.", "g_per_cm3": 6.56}, "thermal_conductivity": {"method": "Calculated by the harmonic theory of Allen and Feldman, in r²SCAN+rVV10 without spin, by our plane-wave PAW DFT code. That relaxed the cell's atoms again at its volume, to 0.003 eV/Å, and found its force constants by perturbation theory, at 500 eV and Γ. They were interpolated to 4×4×4 wavevectors, with the long-ranged forces of the Born charges. A mode's diffusivity sums its couplings to the others by the heat flux, and we gave that sum's delta function a Gaussian's standard deviation of 1.3 meV, which is four spacings of the lower half of the modes. The modes have Bose–Einstein statistics, and the structure is frozen at every temperature. Anharmonicity, the long free paths of sound waves, any electrons' heat and a film's interfaces are left out.", "known_error": "It usually reads low, and it failed its check on films. For about 55 bulk oxide glasses at room temperature, it gave a median 0.8 of the measured value, and 0.65 to 1.1 for eight in ten. About a quarter of those were measured as diffusivities, which we multiplied by our own heat capacities. For 19 oxide and nitride films the median was 0.8 too, but that range was 0.5 to 1.6, and it predicted the changes between one laboratory's films no better than assuming none. In–Zn and In–Ga–Zn oxides read 0.45 to 0.75, and no oxide of Hf or Zr could be checked. Other temperatures are nearly unchecked, and the cold values can be much lower still, as Si₃N₄'s was at 100 K.", "at_300_k_w_per_m_k": 0.688, "along_x_y_and_z_at_300_k_w_per_m_k": [0.705, 0.662, 0.697], "by_temperature_w_per_m_k": {"100 K": 0.324, "150 K": 0.453, "200 K": 0.554, "250 K": 0.631, "300 K": 0.688, "400 K": 0.762, "500 K": 0.805, "600 K": 0.832}}, "dielectric_response": {"method": "Perturbation theory in r²SCAN+rVV10 by our DFT code, on a shifted 2×2×2 mesh, with the ions' part from the harmonic modes at Γ. One soft mode can dominate that part in a cell.", "known_error": "These weren't themselves checked against measurements. In 356 oxide cells both constants were a median 2% above those of a method in VASP, whose static constant erred by about 25% against measured oxides. That one was 1.6 to 1.8 times too high for five of nine films with much La or Zr, and only 0.4 to 0.6 of the four highest measured constants, those of Nb₂O₅, SrTa₂O₆, LaLuO₃ and a bismuth borate.", "electronic_dielectric_constant": 3.48, "static_dielectric_constant": 12.5, "mean_born_charges_e": {"Al": 2.91, "Hf": 4.74, "O": -2.15, "Si": 3.38}}, "run_times": ["r²SCAN+rVV10 relaxation, perturbation theory with a field and Allen–Feldman sums in our DFT code (101 atoms): 720 s on 16 vCPUs (AMD EPYC)."]}